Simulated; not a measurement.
{"formula": "Ba4Rh2In3", "space_group": "C2/m", "property": "plasma frequency and Fermi velocity", "method": {"name": "r²SCAN", "program": "The DFT code and BoltzTraP2 26.3.1", "known_error": "In our tests on 28 metals, its plasma frequencies missed the measured ones by 13% in the median and were mostly too high, most of all in the magnets Fe and FeSn, at 1.7 and 2.6 times the measured."}, "notes": ["BoltzTraP2 interpolated the bands from 557 irreducible k-points. The sums over the Fermi surface are at 300 K, without spin–orbit coupling. The plasma frequency is Drude's, unscreened. All electrons are taken to have one mean free path λ, which isn't calculated. Correlations that make electrons heavier are left out.", "These are the figures of the magnetic order that is given, and can change much with that order."], "caution": "The crystal's structure or ground state is in some doubt; see the notes after the results.", "structure": {"cell": {"a": 18.195, "b": 4.273, "c": 8.428, "beta": 113.65}, "sites": [["Ba", "4i", 0.2225, 0, 0.1798], ["Ba", "4i", 0.4253, 0, 0.6159], ["Rh", "4i", 0.42, 0, 0.0604], ["In", "2a", 0, 0, 0], ["In", "4i", 0.0993, 0, 0.7502]], "relaxed_in": "r²SCAN", "starting_structure": "a calculated one from the Alexandria database"}, "values": {"plasma_frequency_eV": 2.41, "rms_fermi_velocity_1e5_m_per_s": 3.6, "resistivity_times_mean_free_path_1e-16_ohm_m2": 32.7, "lowest_plasma_frequency_eV": 1.85, "highest_plasma_frequency_eV": 3.04, "resistivity_times_mean_free_path_along_best_axis_1e-16_ohm_m2": 21.9, "resistivity_times_mean_free_path_along_worst_axis_1e-16_ohm_m2": 52.0, "spin_polarisation_of_current_percent": 13}, "ground_state": {"method": "r²SCAN", "program": "dft", "energy_above_hull_meV_per_atom": 23, "magnetic_order": "ferromagnetic", "kind_of_order_is_decided_in_this_method": false}, "notes_on_the_results": {"notes": ["The plasma frequency is 3.04 eV along b, 2.20 at 19° from the normal to the bc plane and 1.85 at 19° from c, with a root mean square of 2.41.", "The resistivity times λ is 21.9 × 10⁻¹⁶ Ω m² along b, 37.1 at 15° from the normal to the bc plane and 52.0 at 15° from c, with a harmonic mean of 32.7.", "The mean plasma frequency is 1.81 eV for the majority spin and 1.60 eV for the minority spin, which add in squares. In these sums the two spins have 0.35 and 0.23 states per eV and atom, with root-mean-square velocities of 3.48 and 3.76 × 10⁵ m/s. With one relaxation time, the current's spin polarisation is 13%, in favour of the majority spin.", "The remaining notes are on the crystal's structure and ground state.", "The magnetic order is undecided, since no order with opposed spins was tried. DFT often gives a metal weak moments that the real one lacks, so this one's may not be real."]}, "run_times": {"this_property": ["r²SCAN single point with band energies, 5 runs (9 atoms, 405 k-points, spin-polarised): from 45 s (bands at 86 k-points) to 63 s (bands at 557 k-points) on 16 vCPUs (AMD EPYC), summing to 4.8 min.", "BoltzTraP2, band interpolation and Boltzmann transport, 3 runs (9 atoms, 12 bands): from 5 s (86 irreducible k-points) to 7 s (557 irreducible k-points) on 4 vCPUs (AMD EPYC), summing to 17 s.", "Together these used 77 vCPU-minutes."]}}